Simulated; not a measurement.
{"property": "capture of carriers at a defect's level", "host": "wurtzite ZnO", "formula": "ZnO", "space_group": "P6_3mc", "defect": "Cu on a site of Zn next to Sn on a site of Zn", "symbol": "Cu_Zn–Sn_Zn", "level": "(+2/+1)", "series": ["Capture at the levels of Cu_Zn–Sn_Zn in wurtzite ZnO", "Capture at the (+2/+1) level of Cu_Zn in wurtzite ZnO, alone and with a neighbouring defect", "Capture at the (+2/+1) level of Sn_Zn in wurtzite ZnO, alone and with a neighbouring defect"], "method": "Every value is calculated by DFT, and not measured, in our plane-wave PAW DFT code. Each is under its method's name: the screened hybrid HSE06; DD-r²SCAN, which is r²SCAN with a share of 1/ε∞ = 0.229 of unscreened exact exchange; the middle-range hybrid HISS; or plain r²SCAN, whose gap is too narrow. The cell has 140 sites, on r²SCAN's lattice, with one mean-value k-point and smooth cutoffs centred on 510 eV (HSE06 and HISS) and 540 eV (DD-r²SCAN and r²SCAN). Each charge's start came from a search of many sites, shapes and spins in r²SCAN and HSE06, on an earlier build. HSE06 relaxed those starts. To find two states that a downhill path joins, one charge's structure is then given the other charge and relaxed. Each method relaxed both states at those spins, and followed each along the line through the minima, with closed shells kept unpolarised. Lower electronic states were searched for at both minima's structures, and not at the other points. The points take a looser SCF tolerance than the default, which moved a test's energy by under 0.2 meV. Where the carrier leaves its orbital on the defect, the difference of the two curves is extended as a straight line. Levels have Kumagai and Oba's correction (Phys. Rev. B 89, 195205), and count from that method's own band edges. The ions beyond the cell are added, as a second vibration that a point charge displaces, to the relaxation energies, Huang–Rhys factors, light, barriers and cross-sections. Cross-sections follow Alkauskas, Yan and Van de Walle (Phys. Rev. B 90, 075202), on each method's anharmonic curves. All take HSE06's electron–phonon coupling with the bands within 26 meV of the edge, uncorrected for the cell's charge, and a point charge's Sommerfeld factor at HSE06's harmonic mean mass. That analysis is by our own code. There is no spin–orbit coupling, dispersion term, vibrational entropy or narrowing of the gap by vibrations.", "lab_check": {"result": "This kind missed most of the marks that were set before it was compared with measurements. Only its levels passed. The figures are HSE06's, mostly for Si, Ge and GaN, and no gate oxide or silicon nitride was checked.", "levels": "Passed in HSE06 and DD-r²SCAN, and missed in the other two. 55 of 57 were found, and missed by 0.13 eV on average (10% of the gap), and by up to 0.67. DD-r²SCAN's missed by 0.13, HISS's by 0.18 and r²SCAN's by 0.28. Differences within a host missed by 0.14 eV, which is 90% of their mean size, though those over 0.2 eV had the right sign in 93% of pairs. The only three in oxides (Ga₂O₃ and ZnO) were all about 0.4 eV too shallow (34 to 71% of their depth). HSE06's gaps of GaN and AlN are 8% too narrow, and the other hybrids' 5 to 16% too wide. Oxides' gaps may be further off.", "relaxation_energies": "Missed. 20 were too large by 0.17 eV on average (53% of the measured mean), as an offset and not a factor, and the other hybrids' were larger still. In GaN about 0.07 eV of that comes from how the measured ones are defined. Changes within a host were good to 28%, and those over 0.1 eV had the right sign in 96% of pairs. Ten phonon energies were 37% too low, largely as they leave out the ions beyond the cell.", "light": "Missed. All 16 energies were too low, by 0.45 eV on average (17%; DD-r²SCAN's missed by 12% and HISS's by 11%) and by up to 1.3 in ZnO, though changes over 0.2 eV within a host all had the right sign. Ten widths in GaN were within 11% on average, but their order was unreliable.", "cross_sections": "Missed badly. 30 of 44 got a value. The 16 that release under three times their relaxation energy were off by a median factor of 10, and by up to 10⁵. The other 14 were off by a median factor of about 6,000, and by up to 10¹⁰ or more, nearly all too low, as were all 7 at attractive centres.", "barriers": "Missed. The cross-sections' own had a value for only 11, which missed by 0.02 eV on average, or as much as their size. Of the 16 classical barriers on the curves, 8 were under 0.1 eV, and the rest were 0.12 to 2.3 eV. So a high barrier or a small cross-section here doesn't show that the real capture is slow."}, "known_error": "A random sample, of 69 levels of 25 defects, was repeated in HSE06 in a cell about twice as large, at one k-point. In gaps over 2 eV the levels moved by 0.3% of the gap on average, the relaxation energies by 1.5% of their mean and the barriers by 5% of theirs. In narrower gaps those were 1.3%, 7% and 27%, the last mostly in a few cases. Cross-sections typically moved under twofold, but at worst by over 10⁵ (in Ge). By the later, fuller set of those repeats, about one in nine distances between the minima, and one in seven Huang–Rhys factors, moved by 10% or more. Searching 26 crossings in all coordinates changed their barriers by about 20% of their mean, and lowered 5 by over 0.1 eV. In a small cell, VASP's HSE06 repeated 172 sums of the two relaxation energies to 0.3% of their mean in the wider gaps, and to 0.5% in the narrower. In one more it ended in another electronic state, and was 55% higher. A barrier that rests on an extended curve is rough. Searching 61 defects again, with three times the random moves, found a lower state at 7 of their 183 stable charges (4%).", "definitions": "Q is the mass-weighted distance along the straight line from the higher charge's minimum (x = 0) to the lower's (x = 1). A charge's relaxation energy is its energy at the other's structure above its own minimum. Its phonon energy is from the cell's curvature along Q about that minimum, and its Huang–Rhys factor counts the phonons in its relaxation. A barrier on the curves is the least classical energy at which the two states meet, with the carrier at its band's edge. Tunnelling or a crossing off the line can make a real activation energy far lower, and a repulsive centre's field adds to it. Marcus's is (released − λ)²/4λ, for the mean relaxation energy λ, where the two are within twofold. A capture is inverted if it releases more than the final charge's relaxation energy. Light's energies are vertical ones, between the level and that band's edge. They're given where they lie in the gap and both charges keep the carrier on the defect, and don't show that it glows. A width is at half height, for a Gaussian. It takes one vibration along the line for all those in the cell, and so is narrower than they would give wherever soft and stiff ones both take part. A cross-section is for direct capture by many phonons alone, into one final structure, and is the coefficient over √(3kT/m), with the density-of-states mass. It leaves out capture through excited or hydrogen-like states, other vibrations, Auger capture and light, so a real one can be far larger. The carrier is taken to be in its band, though many oxides trap holes by themselves. A host's atom between the sites, with an empty site beside it, has sometimes just swung aside by about 1 Å, with its bonds whole. A small v is a vacancy.", "notes_with_values_in_HSE06_unless_they_name_another_method": ["Some of these results are doubtful; see the notes after them."], "band_gap_eV": {"HSE06": 2.54, "DD-r²SCAN": 3.35, "HISS": 3.46, "r²SCAN": 1.26}, "level_above_valence_band_eV": {"HSE06": 1.83, "DD-r²SCAN": 2.44, "HISS": 2.34, "r²SCAN": 0.74}, "distance_between_the_minima_u½Å": {"HSE06": 3.91, "DD-r²SCAN": 3.84, "HISS": 3.14, "r²SCAN": 3.94}, "longest_move_of_an_atom_Å": {"HSE06": 0.38, "DD-r²SCAN": 0.39, "HISS": 0.31, "r²SCAN": 0.35}, "part_of_each_relaxation_energy_from_ions_beyond_the_cell_eV": 0.21, "states": [{"charge": 2, "net_spin_μB": 1, "structure_in_HSE06": "One Sn lies on a 4-fold site of Zn, with 4 O at 1.94 to 1.98 Å. One Cu lies 0.30 Å from a 4-fold site of Zn, with 4 O at 1.88 to 2.29 Å. Those two atoms are 3.43 Å apart.", "relaxation_energy_eV": {"HSE06": 1.04, "DD-r²SCAN": 1.12, "HISS": 1.12, "r²SCAN": 0.72}, "phonon_energy_meV": {"HSE06": 27, "DD-r²SCAN": 28, "HISS": 34, "r²SCAN": 21}, "Huang_Rhys_factor": {"HSE06": 34.0, "DD-r²SCAN": 36.0, "HISS": 30.0, "r²SCAN": 27.0}}, {"charge": 1, "net_spin_μB": 0, "structure_in_HSE06": "One Sn lies on a 4-fold site of Zn, with 4 O at 1.93 to 2.02 Å. One Cu lies 0.60 Å from a 4-fold site of Zn, with 4 O at 1.89 to 2.45 Å. Those two atoms are 3.61 Å apart.", "relaxation_energy_eV": {"HSE06": 0.78, "DD-r²SCAN": 0.83, "HISS": 0.91, "r²SCAN": 0.52}, "phonon_energy_meV": {"HSE06": 18, "DD-r²SCAN": 19, "HISS": 23, "r²SCAN": 13}, "Huang_Rhys_factor": {"HSE06": 36.0, "DD-r²SCAN": 36.0, "HISS": 33.0, "r²SCAN": 27.0}}], "electron_capture": {"reaction": "Cu_Zn–Sn_Zn(+2) + e⁻ → Cu_Zn–Sn_Zn(+1)", "centre": "attractive", "energy_released_eV": {"HSE06": 0.71, "DD-r²SCAN": 0.9, "HISS": 1.12, "r²SCAN": 0.52}, "barrier_on_the_curves_eV": {"HSE06": 0.0, "DD-r²SCAN": 0.0, "HISS": 0.02, "r²SCAN": 0.0}, "Marcus's_barrier_eV": {"HSE06": 0.01, "DD-r²SCAN": 0.0, "HISS": 0.0, "r²SCAN": 0.0}, "emitted_light_eV": {"DD-r²SCAN": 0.08, "HISS": 0.2}, "absorbed_light_that_frees_the_carrier_eV": {"HSE06": 1.75, "DD-r²SCAN": 2.03, "HISS": 2.23, "r²SCAN": 1.23}, "doubts_on_the_cross_section": "A value over 1.7e-13 cm² passes what s-wave scattering allows at 300 K, so it only shows that the capture is very fast.", "direct_multiphonon_cross_section_at_300_K_cm²": {"HSE06": 1.1e-12, "DD-r²SCAN": 1.1e-12, "HISS": 4.5e-13, "r²SCAN": 1.4e-12}, "its_range_among_the_hybrids_in_decades": 0.4, "in_HSE06": {"coupling_eV_per_u½Å": 0.055, "coupling_taken_at": "Cu_Zn–Sn_Zn(+1)", "Sommerfeld_factor_at_300_K": 18.0, "coefficient_at_300_K_cm³_per_s": 2.6e-05, "cross_section_cm²": {"150 K": 2.5e-12, "450 K": 6.3e-13}, "its_activation_energy_near_300_K_eV": -0.03}}, "hole_capture": {"reaction": "Cu_Zn–Sn_Zn(+1) + h⁺ → Cu_Zn–Sn_Zn(+2)", "centre": "repulsive", "energy_released_eV": {"HSE06": 1.83, "DD-r²SCAN": 2.44, "HISS": 2.34, "r²SCAN": 0.74}, "barrier_rests_on_an_extended_curve_in": "r²SCAN", "barrier_on_the_curves_eV": {"r²SCAN": 0.0}, "Marcus's_barrier_eV": {"HSE06": 0.23, "DD-r²SCAN": 0.55, "HISS": 0.43, "r²SCAN": 0.01}, "emitted_light_eV": {"HSE06": 0.79, "DD-r²SCAN": 1.32, "HISS": 1.23}, "its_width_at_0_K_eV": {"HSE06": 0.41, "DD-r²SCAN": 0.43, "HISS": 0.45}, "absorbed_light_that_frees_the_carrier_eV": {"DD-r²SCAN": 3.27, "HISS": 3.26}, "doubts_on_the_cross_section": "With the coupling at Cu_Zn–Sn_Zn(+1) instead, HSE06 gives 2.5e-22 cm².", "direct_multiphonon_cross_section_at_300_K_cm²": {"HSE06": 1.1e-19, "DD-r²SCAN": 7.6e-23, "HISS": 5.3e-22, "r²SCAN": 1.1e-17}, "its_range_among_the_hybrids_in_decades": 3.2, "in_HSE06": {"coupling_eV_per_u½Å": 0.012, "coupling_taken_at": "Cu_Zn–Sn_Zn(+2)", "Sommerfeld_factor_at_300_K": 0.0015, "coefficient_at_300_K_cm³_per_s": 9.7e-13, "cross_section_cm²": {"150 K": 2.4e-21, "450 K": 8.3e-19}, "its_activation_energy_near_300_K_eV": 0.14}}, "agreement_between_methods": {"the_level_lies": {"in the gap's upper half": "HSE06, DD-r²SCAN, HISS and r²SCAN"}, "the_lower_barrier_on_the_curves_is": {"the electron's": "HSE06, DD-r²SCAN and HISS", "neither, within 0.05 eV or both too high": "r²SCAN"}, "the_electron's_capture_is": {"not inverted": "HSE06 and r²SCAN", "inverted": "DD-r²SCAN and HISS"}, "the_hole's_capture_is": {"inverted": "HSE06, DD-r²SCAN, HISS and r²SCAN"}, "range_of_λ_among_the_hybrids_as_percent_of_its_mean": 11}, "atoms_in_HSE06": {"orbital_that_takes_the_carrier": "By Löwdin's projections at x = 0.5 and one k-point, which can make like atoms differ, it has 71% on Cu1 (mostly d), 6% on O3 (mostly p), 6% on O1 (mostly p) and 6% on O2 (mostly p), and 2% on the half of the atoms that is furthest from the defect.", "bonds_and_near_distances_that_change_most_Å_from_+2_to_+1": ["O3–Cu1 1.941 → 2.418", "O4–Cu1 2.293 → 2.450", "O3–Zn3 1.979 → 1.925", "Zn4–O3 1.979 → 1.924", "O3–Zn1 2.069 → 2.017", "O1–Zn2 1.996 → 1.955"], "columns": "atom | place at x = 0, in Å from the defect's middle | move to x = 1, in Å | moments at x = 0 and 1, in μB | Bader charges likewise", "nearest_atoms": ["Sn1 | 0.85 0.49 1.41 | 0.00 0.00 -0.11 | 0.00 0.00 | 2.42 2.42", "Cu1 | -0.85 -0.49 -1.41 | -0.32 -0.19 -0.04 | 0.78 0.00 | 1.23 0.68", "O1 | -0.69 -2.33 -1.76 | 0.00 -0.14 -0.02 | 0.06 0.00 | -1.28 -1.28", "O2 | -2.37 0.57 -1.76 | -0.12 0.07 -0.02 | 0.06 0.00 | -1.28 -1.28", "O3 | 0.81 0.47 -1.68 | 0.10 0.06 0.10 | 0.07 0.00 | -1.28 -1.31", "O4 | -0.77 -0.44 0.88 | -0.02 -0.01 0.07 | 0.00 0.00 | -1.28 -1.27", "O5 | 0.88 2.36 0.83 | 0.01 0.03 0.01 | 0.00 0.00 | -1.29 -1.29", "O6 | 2.48 -0.43 0.83 | 0.04 -0.01 0.01 | 0.00 0.00 | -1.29 -1.29", "O7 | 0.88 0.51 3.38 | 0.01 0.00 -0.07 | 0.00 0.00 | -1.30 -1.31", "Zn1 | 0.87 0.50 -3.75 | -0.03 -0.01 0.15 | 0.00 0.00 | 1.31 1.30", "Zn2 | -2.35 -3.25 -1.15 | -0.01 0.00 0.01 | 0.01 0.00 | 1.31 1.30", "Zn3 | 0.86 2.40 -1.26 | 0.02 0.03 0.00 | 0.00 0.00 | 1.31 1.30", "Zn4 | 2.51 -0.46 -1.26 | 0.03 0.01 -0.01 | 0.00 0.00 | 1.31 1.30"]}, "curves_in_HSE06": {"columns": "x | Q in u½Å | the cell's energy in eV above its own minimum, of Cu_Zn–Sn_Zn(+2) | of Cu_Zn–Sn_Zn(+1). Brackets mark a point that the curve leaves out, as one charge's electrons are changing their state there or before it, and a dash one that wasn't obtained.", "points": ["-0.99 | -3.87 | 2.664 | –", "-0.80 | -3.11 | 1.460 | (2.671)", "-0.58 | -2.28 | 0.658 | (1.793)", "-0.37 | -1.43 | 0.218 | 1.198", "0.00 | 0.00 | 0.000 | 0.574", "0.25 | 0.98 | 0.069 | 0.312", "0.50 | 1.96 | 0.247 | 0.138", "0.75 | 2.93 | 0.507 | 0.035", "1.00 | 3.91 | 0.830 | 0.000", "1.50 | 5.88 | 1.649 | 0.149", "2.00 | 7.84 | 2.651 | 0.613", "2.50 | 9.78 | (3.726) | 1.406", "3.02 | 11.82 | – | 2.601"]}, "host_crystal": {"primitive_cell_Å": ["3.2354 0.0000 0.0000", "-1.6177 2.8020 0.0000", "0.0000 0.0000 5.2115"], "supercell_matrix": [[2, 4, -1], [1, -3, -1], [-4, -3, -1]], "nearest_image_Å": 12.4, "means_over_directions_in_r²SCAN": {"optical_permittivity": 4.36, "static_permittivity": 9.08, "mean_longitudinal_optical_phonon_meV": 70}, "masses_of_one_band_and_valley_in_HSE06": {"electron": {"density_of_states": 0.25, "harmonic_mean": 0.25}, "hole": {"density_of_states": 1.7, "harmonic_mean": 0.7}}}, "notes_on_the_results": {"notes_with_values_in_HSE06_unless_they_name_another_method": ["At the other charge's structure Cu_Zn–Sn_Zn(+1) has a lower electronic state than the one whose values are given: by 0.09 eV in HSE06 (net spin 0 μB), 0.13 eV in DD-r²SCAN (net spin 0 μB) and 0.06 eV in r²SCAN (net spin 0 μB)."]}, "run_times": ["HSE06 relaxation and search for lower electronic states in our DFT code, 3 runs (140 atoms): 23 to 42 s each on one H100.", "HSE06 in our DFT code: both charges' relaxations, the points of both curves, and the searches for lower electronic states (140 atoms): 209 s on one H100.", "HSE06 relaxation of the perfect supercell, and band edges in the primitive cell, in our DFT code (140 atoms): 13 s on one H200.", "HSE06 electron–phonon couplings with the band edges in our DFT code (140 atoms): 121 s on one H100.", "DD-r²SCAN in our DFT code: both charges' relaxations, the points of both curves, and the searches for lower electronic states (140 atoms): 329 s on one H100.", "DD-r²SCAN relaxation of the perfect supercell, and band edges in the primitive cell, in our DFT code (140 atoms): 17 s on one H200.", "HISS in our DFT code: both charges' relaxations, the points of both curves, and the searches for lower electronic states (140 atoms): 283 s on one H100.", "HISS relaxation of the perfect supercell, and band edges in the primitive cell, in our DFT code (140 atoms): 26 s on one H200.", "r²SCAN in our DFT code: both charges' relaxations, the points of both curves, and the searches for lower electronic states (140 atoms): 747 s on 32 vCPUs (Intel Xeon 6975P-C).", "r²SCAN relaxation of the perfect supercell, and band edges in the primitive cell, in our DFT code (140 atoms): 12 s on 32 vCPUs (AMD EPYC)."]}